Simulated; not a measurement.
{"fragment": "CH3N(CH3)CH2CNCH3", "formula": "C5H11N2", "face": "CoSi₂(111)", "about": "Part of a network of reactions for the thermal atomic layer deposition of CoSi2 on itself. The slab was cut from the crystal at rev-vdW-DF2's lattice (a = 5.349 Å), and is 10.7 Å thick, with its lowest 50% of atoms held and Si outermost. In rev-vdW-DF2 it had the lowest surface energy of 18 endings of 9 low-index faces that aren't polar, each in its smallest cell, at chemical potentials midway between those of the film's equilibria with its two neighbouring solids. In rev-vdW-DF2's tests of this slab with Cl, CO and an adatom, a finer k-mesh than the energies' moved an energy of adsorption by up to 0.02 eV (1.6%), a wider cell (where the site was the same) by 0.01 eV (1.2%), and more held layers by 0.09 eV (7.5%), where the percentages are of those energies' mean size.", "method": "Plane-wave PAW DFT. rev-vdW-DF2 made the structures and vibrations, from starts that learned potentials proposed, and r²SCAN+rVV10, optB88-vdW and RPBE are single points on those structures. optB88-vdW is close kin to rev-vdW-DF2, so their agreement shows little, and RPBE has no dispersion, so it binds large fragments too weakly. A star marks what is adsorbed. Each fragment is alone in its cell on a clean face, where a film that grows is crowded and rough. Energies are electronic, with no zero-point energy unless they say so. The slab is Co36Si72, with its lowest 54 atoms held, in a cell of 1.12 nm² by 27.5 Å, with a dipole correction. Its k-mesh is 2×2 shifted for structures and 3×3 shifted for energies, which are extrapolated from a Gaussian smearing of 0.2 eV. Each energy had a search for lower electronic states. rev-vdW-DF2's also tested for a magnet, and the other methods have spin only where it found one. Free molecules and solids were relaxed in rev-vdW-DF2 too, in cells and meshes of their own, and each method has one cutoff for them and the slab. Atoms count as bonded within 1.22 times the sum of their covalent radii plus 0.1 Å, and hollows of different stacking aren't told apart. Wavenumbers are with the slab held still, so by the reduced mass the stretch of a bond to one of its atoms is too low, by up to about half where that atom is much the lighter.", "search": "The learned potential PET-MAD relaxed 112 starts, which were made by docking it at random sites. It then tried 96 changes to the lowest. Another learned potential relaxed 144 more starts. DFT relaxed 3 of the proposed structures.", "known_errors": ["Against 9 binding energies of H, O and small molecules on Ru, Rh and Ir, derived from measurements, the mean absolute error was 0.33 eV (29% of the mean size) in rev-vdW-DF2, 0.49 (43%) in r²SCAN+rVV10, 0.33 (29%) in optB88-vdW and 0.29 (25%) in RPBE. In rev-vdW-DF2, all of them were too strong. RPBE's error is mostly that of NH₃ and two alkanes, which it binds too weakly or not at all. In rev-vdW-DF2, 7 differences between them of over 0.2 eV (0.61 on average) were 25% off, and 100% had the right sign. So rev-vdW-DF2 missed our pass mark (0.2 eV and 25%, with differences under 50% off and 85% right in sign). Trends between faces are barely tested. No measured case had a halogen, a precursor or a large ligand, or was on Mo or a compound.", "A random 75 early fragments were searched again, about three times as hard and from another seed. In rev-vdW-DF2 that found a state over 0.1 eV lower (3% of a mean formation energy) in 6 of them, by at most 0.8 eV. The larger ones among them had had about 50 to 65 starts on PET-MAD, where later ones have 112."], "formation_energy_eV": {"reaction": "5 CH4(g) + 2 NH3(g) → CH3N(CH3)CH2CNCH3* + 7.5 H2(g)", "rev-vdW-DF2": 4.06, "r²SCAN+rVV10": 4.55, "optB88-vdW": 4.0, "RPBE": 6.7, "range": "2.70 eV, 56% of their mean size (0.55 eV without RPBE)", "signs": "agree"}, "in_rev-vdW-DF2": {"bonded": "N to 1 Si (×2); C to 1 Co and 1 Si", "bonds_to_the_slab_Å": {"N5–Si(s)": [1.79], "C6–Co(s)": [1.99], "C6–Si(s)": [2.01], "N10–Si(s)": [2.04]}, "own_bonds_Å": {"C1–N5": 1.45, "N5–C6": 1.41, "C6–C7": 1.52, "C7–N10": 1.51, "N10–C11": 1.49, "N10–C15": 1.49}, "bader_charge_e": -1.34, "bader_charges_e": {"C1": 0.34, "N5": -1.37, "C6": -0.27, "C7": 0.26, "N10": -1.11, "C11": 0.27, "C15": 0.28}, "work_function_eV": {"clean": 5.15, "with_it": 3.71}, "d_band_centre_of_the_bonded_atoms_when_clean_eV": -1.26, "largest_move_of_a_slab_atom_Å": 0.14, "poses_and_their_eV_above_it_on_the_structures_mesh": [["N to 1 Si (×2); C to 1 Co and 1 Si", 0.0], ["N to 1 Si (×2); C to 1 Co", 0.01], ["N to 1 Si (×2); C to 1 Co and 1 Si", 0.19]], "structure_Å": "C1 0.00 0.00 2.84; H2 0.92 -0.60 2.81; H3 0.08 0.72 3.68; H4 -0.85 -0.67 3.04; N5 -0.16 0.66 1.56; C6 -1.31 1.39 1.19; C7 -1.81 2.44 2.17; H8 -2.85 2.70 1.94; H9 -1.77 2.11 3.23; N10 -1.02 3.73 2.05; C11 0.34 3.59 2.62; H12 0.88 2.79 2.10; H13 0.88 4.53 2.49; H14 0.26 3.35 3.70; C15 -1.72 4.84 2.75; H16 -2.74 4.93 2.35; H17 -1.75 4.63 3.83; H18 -1.18 5.77 2.56; Si(s) 0.84 0.58 0.07; Co(s) -0.99 1.85 -0.72; Si(s) -2.81 0.60 0.12; Si(s) -0.96 3.99 0.03"}, "run_times": ["a search for a fragment's poses with the learned potential PET-MAD (126 atoms): 1,702 s on 16 vCPUs (Intel Xeon).", "relaxations with a learned potential, and not DFT (126 atoms): 27 s on one shared H100.", "rev-vdW-DF2 relaxation of a slab, 4 runs (108 to 126 atoms): 32 to 370 s each on 16 vCPUs (AMD EPYC, Intel Xeon).", "rev-vdW-DF2 single point on a slab, with a search for lower electronic states, 4 runs (108 to 126 atoms): 19 to 375 s each on 16 vCPUs (AMD EPYC).", "r²SCAN+rVV10 single point on a slab, with a search for lower electronic states, 2 runs (108 to 126 atoms): 115 to 160 s each on 16 vCPUs (AMD EPYC).", "optB88-vdW single point on a slab, with a search for lower electronic states, 2 runs (108 to 126 atoms): 45 s each on 16 vCPUs (AMD EPYC).", "RPBE single point on a slab, with a search for lower electronic states, 2 runs (108 to 126 atoms): 34 to 123 s each on 16 vCPUs (AMD EPYC, Intel Xeon).", "rev-vdW-DF2 force constants of an adsorbate by finite differences in the DFT code, 3 runs (126 atoms): 543 to 1,987 s each on 16 vCPUs (AMD EPYC, Intel Xeon)."]}